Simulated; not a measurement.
{"formula": "Ba2Zn(BO3)2", "space_group": "C2/m", "property": "dielectric response", "method": {"name": "r²SCAN perturbation theory, at 0 K", "program": "dft", "known_error": "In our tests against measurements, in r²SCAN, electronic permittivities of main-group and closed-shell compounds were typically 4% too high (65 crystals), and static ones under 20 were 4% off (85, mostly measured at room temperature)."}, "notes": ["The indices and the reflectance, at normal incidence, hold well below the gap and above the vibrations, and the polarisability is by Clausius and Mossotti's relation. A single permittivity is a mean over directions, and the single index and the reflectance follow from the mean electronic permittivity. The principal indices are listed lowest first, and the birefringence is their spread.", "Tensors have x along a and y in the plane of a and b, and a Born tensor is that of the atom at its site's listed position, with a row for each direction of the field. An element's sites are numbered in the structure's order.", "The listed frequencies are harmonic, at Γ and transverse, with each degenerate set given once. Stability away from Γ wasn't calculated.", "The remaining notes are on the crystal's structure and ground state.", "The gap in r²SCAN is typically 20 to 30% too narrow, by our tests."], "caution": "The crystal's structure or ground state is in some doubt; see the notes after the results.", "structure": {"cell": {"a": 9.507, "b": 5.258, "c": 6.246, "beta": 117.12}, "sites": [["Ba", "4i", 0.2132, 0, 0.6782], ["Zn", "2a", 0, 0, 0], ["B", "4i", 0.4292, 0, 0.2275], ["O", "4i", 0.2743, 0, 0.1883], ["O", "8j", 0.0084, 0.2721, 0.247]], "relaxed_in": "r²SCAN", "starting_structure": "a calculated one from the Alexandria database"}, "values": {"static_permittivity": 13.7, "electronic_permittivity": 3.42, "ionic_permittivity": 10.2, "refractive_index": 1.85, "principal_refractive_indices": [1.776, 1.881, 1.89], "birefringence": 0.114, "reflectance_below_the_gap": 0.089, "electronic_polarisability_Å3_per_formula_unit": 14.8, "static_permittivity_tensor": [[17.4, 0, 2.0], [0, 11.1, 0], [2.0, 0, 12.5]], "electronic_permittivity_tensor": [[3.53, 0, 0.04], [0, 3.57, 0], [0.04, 0, 3.16]], "born_charges_e": [{"site": "Ba", "mean": 2.77, "tensor": [[2.91, 0, 0.06], [0, 2.91, 0], [0.03, 0, 2.48]]}, {"site": "Zn", "mean": 2.46, "tensor": [[2.47, 0, -0.14], [0, 2.59, 0], [-0.08, 0, 2.32]]}, {"site": "B", "mean": 2.02, "tensor": [[2.71, 0, 0.37], [0, 2.81, 0], [0.32, 0, 0.53]]}, {"site": "O1", "mean": -1.99, "tensor": [[-2.67, 0, -0.26], [0, -1.91, 0], [-0.25, 0, -1.4]]}, {"site": "O2", "mean": -2.01, "tensor": [[-2.1, 0.33, -0.05], [0.33, -2.55, 0.05], [-0.03, 0.01, -1.38]]}], "infrared_active_frequencies_cm-1": [100, 129, 148, 183, 209, 224, 245, 255, 315, 567, 576, 743, 913, 1192, 1220], "permittivity_that_each_adds": [2.17, 2.08, 0.11, 2.18, 0.39, 1.78, 0.21, 0.6, 0.17, 0.02, 0.03, 0.06, 0.0, 0.23, 0.21], "other_optical_frequencies_cm-1": [78, 87, 105, 162, 182, 209, 225, 230, 318, 567, 568, 779, 924, 1151, 1204], "highest_polar_longitudinal_frequency_cm-1": 1331}, "ground_state": {"method": "r²SCAN", "program": "dft", "energy_above_hull_meV_per_atom": 19, "magnetic_order": "none"}, "notes_on_the_results": {"notes": ["Of the 10.2 that the ions add to the mean permittivity, 2.18 comes from the vibration at 183 cm⁻¹ (kinetic energy 60% O, 29% Ba and 10% B), 2.17 from that at 100 cm⁻¹ (85% Zn) and 2.08 from that at 129 cm⁻¹ (39% Ba, 39% O and 15% Zn). The polar vibrations' mean frequency, weighted by what each adds and taken over inverse squares, is 148 cm⁻¹.", "The lowest optical vibration's kinetic energy is 66% Ba and 30% O, and the highest one's 76% B and 24% O.", "The structure's symmetry forbids piezoelectricity.", "The remaining notes are on the crystal's structure and ground state.", "The crystal lies 19 meV per atom above another structure of this formula, in space group Pca2_1."]}, "run_times": {"this_property": ["r²SCAN DFPT Γ-point phonons, permittivity and Born charges with their ground state (11 atoms, 72 k-points, further k-points of its own for the field's response): 52 s on 16 vCPUs (Intel Xeon)."]}}